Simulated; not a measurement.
{"formula": "Sn3Se3S", "space_group": "P2_1/m", "property": "one free layer's structure and bands, and the energy to peel it off the crystal", "method": {"name": "r²SCAN+rVV10, with HSE06 for the gap that is marked so", "program": "dft", "known_error": "In our tests its exfoliation energies lay within the wide scatter of measurements for three crystals and 35% under the one measurement for a fourth, the gaps of 11 monolayers were on average a fifth narrower than tunnelling spectra give on a substrate (which itself narrows them), and the ionisation energies of three dichalcogenides were within 0.15 eV of the usual values on a substrate, so that with the narrow gaps their affinities came out 0.4 to 0.6 eV too large, while wide-gap BN's ionisation energy was 1.5 eV too small. Those tests were all without HSE06."}, "notes": ["X lies along the layer's a, and Y along its b.", "Here k is in the reciprocal vectors of the layer's cell.", "The layer's other figures leave out spin–orbit coupling.", "The shortest contact between the crystal's layers is Se–Se.", "The layer was relaxed with about 14 Å of vacuum between its images, keeping its symmetry, and wasn't tested for distortions or unstable vibrations. Its cell is converged to about 0.3% by its stress, with any steps made between relaxations in fixed cells.", "The space group and the ground state are the bulk crystal's, as are the sizes of the errors in the later notes, though their warnings about the method hold for the layer too."], "caution": "Some of these results are doubtful; see the notes after them.", "structure": {"free_layer": {"layer_group_in_its_standard_setting": "p2_1/m11", "cell": {"a": 3.844, "b": 10.816, "gamma": 90.0}, "columns": ["element", "x", "y", "height_Å"], "atoms": [["Sn", 0.25, 0.6552, -3.701], ["Sn", 0.75, 0.9082, -1.439], ["Sn", 0.75, 0.4166, -1.098], ["Sn", 0.25, 0.5834, 1.098], ["Sn", 0.25, 0.0918, 1.439], ["Sn", 0.75, 0.3448, 3.701], ["Se", 0.25, 0.9409, -3.202], ["Se", 0.25, 0.3927, -2.924], ["Se", 0.75, 0.143, -0.484], ["Se", 0.25, 0.857, 0.484], ["Se", 0.75, 0.6073, 2.924], ["Se", 0.75, 0.0591, 3.202], ["S", 0.75, 0.6712, -1.949], ["S", 0.25, 0.3288, 1.949]], "relaxed_in": "r²SCAN+rVV10"}, "bulk_crystal": {"cell": {"a": 8.949, "b": 3.948, "c": 10.568, "beta": 100.88}, "sites": [["Sn", "2e", 0.0535, 0.25, 0.2684], ["Sn", "2e", 0.6278, 0.25, 0.4466], ["Sn", "2e", 0.6583, 0.25, 0.9295], ["Se", "2e", 0.1454, 0.25, 0.9958], ["Se", "2e", 0.1686, 0.25, 0.5565], ["Se", "2e", 0.5543, 0.25, 0.1566], ["S", "2e", 0.7424, 0.25, 0.7088]], "relaxed_in": "r²SCAN+rVV10", "starting_structure": "a calculated one from the Alexandria database"}}, "values": {"exfoliation_energy_meV_per_Å2": 30.0, "exfoliation_energy_meV_per_atom": 89, "layer_band_gap_eV": 0.43, "layer_gap_is_direct": false, "layer_least_direct_gap_eV": 0.89, "layer_valence_top_at": "a point 0.3 of the way from Γ to X", "layer_conduction_bottom_at": "a point near k = (0.47, 0.5)", "layer_band_gap_hse06_eV": 0.73, "layer_band_gap_with_spin_orbit_eV": 0.44, "layer_ionisation_energy_eV": 5.06, "layer_electron_affinity_eV": 4.63, "layer_magnetic_order": "none", "layer_thickness_between_outermost_nuclei_Å": 7.4, "layer_strain_when_freed_percent": {"least": -2.7, "greatest": 2.3}, "layer_spacing_in_the_crystal_Å": 8.79, "shortest_contact_between_layers_Å": 3.28}, "ground_state": {"method": "r²SCAN+rVV10", "program": "dft", "energy_above_hull_meV_per_atom": 34, "magnetic_order": "none"}, "notes_on_the_results": {"notes": ["Where the edges lie is less sure than the gap, since other valleys may come close.", "In HSE06, by the DFT code, at the same positions and without spin–orbit coupling, the layer's gap is 0.73 eV, indirect by 0.45 eV. The crystal's gap in HSE06 is 0.11 eV.", "In the DFT code's r²SCAN+rVV10, the layer's gap is 0.44 eV with spin–orbit coupling and 0.43 eV without.", "The remaining notes are on the crystal's structure and ground state.", "The ground state's bands, in r²SCAN+rVV10, touch or overlap only slightly, and that functional can close a real gap."]}, "run_times": {"this_property": ["r²SCAN+rVV10 single point, 6 runs (14 atoms): from 22 s (84 k-points, cell with vacuum) to 74 s (672 k-points) on 16 vCPUs (AMD EPYC), summing to 4.9 min.", "r²SCAN+rVV10 single point, 2 runs (14 atoms, cell with vacuum): 26 s (24 k-points) and 26 s (21 k-points) on 4 vCPUs (AMD EPYC).", "r²SCAN+rVV10 relaxation in a fixed cell, 5 runs (14 atoms, 84 k-points, cell with vacuum): from 34 s (6 steps) to 48 s (8 steps) on 16 vCPUs (AMD EPYC), summing to 3.6 min.", "r²SCAN+rVV10 single point with band energies, 6 runs (14 atoms, 24 k-points, cell with vacuum): from 32 s (bands at 71 k-points) to 42 s (bands at 81 k-points) on 16 vCPUs (AMD EPYC), summing to 3.6 min.", "HSE06 single point with band energies (14 atoms, 10 k-points, bands at 7 k-points, cell with vacuum): 29 s on 32 vCPUs (AMD EPYC).", "HSE06 single point with band energies, 3 runs (14 atoms, 48 k-points): from 76 s (bands at 5 k-points) to 82 s (bands at 4 k-points) on 16 vCPUs (AMD EPYC), summing to 3.9 min.", "r²SCAN+rVV10+SOC single point with band energies (14 atoms, 21 k-points, bands at 17 k-points, cell with vacuum): 36 s on 16 vCPUs (AMD EPYC).", "Together these used 4.7 vCPU-hours."]}}